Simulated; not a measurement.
{"film": "amorphous In₂O₃", "defect": "two H in an oxygen vacancy", "method": "Plane-wave PAW DFT in VASP 6.6.1, with the potentials In_d, Ga_d_GW, Zn, O and H, at 450 eV, in a periodic amorphous cell of about 72 metal atoms, made self-consistent at the one k-point (¼, ¼, ¼). Each run begins with a rough one in PBEsol, which in a charged cell gives a BRMIX warning, as it starts from neutral atoms. Every run is a single point at a structure that r²SCAN relaxed in our DFT code, in a cell that a learned potential had quenched. A defect's structure is a minimum from a search about one site. It needn't be the lowest there, nor its charge the stable one. The cell has one defect for about 100 O, and a uniform background cancels any charge. Its O are matched to the perfect film's by the least movement, which also names any vacant site, and a distance from the defect is from the nearest of that site and its H. r²SCAN and LAK are meta-GGAs, and HSE06 is a screened hybrid. A quadrupole coupling, as NMR sees it, is C_Q = eQV_zz/h, where V_zz is the largest principal value in size of the electric field gradient at the nucleus, with the atoms at rest and no spin. η is that tensor's asymmetry, from 0 to 1, and near 1 the sign of C_Q means little. Q is 2.85783 for ²H, −25.58 for ¹⁷O, 772 for ¹¹⁵In, 107 for ⁷¹Ga and 122 for ⁶⁷Zn, in mb (Pyykkö, Mol. Phys. 116, 1328, 2018), the last good to 8%. The cores are frozen, so their polarisation is left out. The atoms described are any H, any hydroxyl's O, the nearest metal to any H on metal and, where electrons are trapped, the nearby metal or pair of metals whose spheres gain most s electrons in r²SCAN. Beside an H, those must also match the metals that hold the electrons in our DFT code. If that leaves no O or no metal, the most changed one is added, which is that within 4 Å whose 1s level the defect moves most, up or down. In, Ga and Zn count as bonded to O within 2.65, 2.35 and 2.5 Å, and to H within 2.45, 2.2 and 2.25, and H to O within 1.3.", "film's_making": "The film is modelled by 7 cubic, periodic and stoichiometric cells of 180 atoms, with no surface and no hydrogen of their own. A learned potential cooled each from a melt, at 30 K/ps from 1,900 to 700 K, at no pressure. Most compositions were cooled more slowly, but those like this one then tend to crystallise. 5 more of this film's cells were dropped for beginning to crystallise. r²SCAN relaxed the cells to zero pressure, though a cube keeps a shear stress of about 1 GPa, and aged them: it put a vacancy (neutral, and +2) or a proton at each O, or a hydride beside each metal atom, relaxed, undid that and relaxed again, and kept any form that was over 0.04 eV lower with no O–O or metal–metal bond. A wider search can still find lower ones. A sputtered or ALD film isn't made so, and its structure may differ.", "known_errors": "Against PySCF's r²SCAN with all electrons in 11 small molecules, the gradients at In, Ga and Zn were on average 10 to 12% too small with the usual potentials, and 2 to 4% with semicore ones, which free the next s and p shells. With either they were about 4% too small at O, and 3% too large at H. In four cells of amorphous InGaZnO₄, semicore potentials raised In's by 10%, Ga's by 9% and Zn's by 4%. No value here is corrected for that. In five defects' cells with the usual potentials, a cutoff of 600 eV or four k-points moved an element's in r²SCAN by under 1% on average. No larger cell was tried, and no second code has repeated a film.", "lab_check": "Against seven measured couplings of Zn, Ga and O in crystalline oxides and hydroxides, r²SCAN's median miss was 20%, which misses our bar of 15%, LAK's 20% and HSE06's 18%. r²SCAN's were 20 to 26% too small at three Ga, 43% at the one Zn, and up to 17% too large at three O. With semicore potentials, which we tried afterwards, its median miss was 18%. We found none at In or H, or in a film.", "series": "Quadrupole couplings: pairs of H in oxygen vacancies in amorphous In₂O₃", "cell": {"name": "cell 7, site 129", "atoms_with_no_defect": "In72 O108", "side_Å": 13.59, "film's_density_g/cm³": 6.77}, "charge": "+2", "hydrogen_is": "one H on metal and a hydroxyl", "metals_about_the_vacant_site_in_the_perfect_film": "In4", "atoms_within_4_Å_of_the_defect_or_described_below,_by_their_numbers_in_this_cell,_xyz_in_Å": "the vacant site: 0.34 -0.13 0.03; H 179: 0.00 0.00 0.00; H 180: 1.53 -1.93 -2.10; O 139: 0.85 -2.44 -1.61; In 11: -1.23 -0.57 1.41; In 55: -0.65 -0.61 -1.78; O 116: 1.04 0.31 -2.44; In 31: 2.05 1.24 -0.86; O 76: 3.00 -0.81 -0.48; O 145: 0.37 -1.91 1.93; In 13: 1.80 -2.25 0.49; O 175: -2.15 -1.47 -0.54; O 169: 2.40 1.26 1.21; In 23: -0.39 -3.60 -3.19; O 150: -0.83 1.34 2.35; O 141: 4.09 -2.77 -3.08; O 161: -2.03 1.06 -1.94; O 85: -1.19 -1.66 -3.57; In 30: 2.23 -4.85 -1.10; O 75: 0.79 3.00 -0.72; O 101: 3.45 -3.51 -0.08; In 51: 4.68 -2.07 -1.16; O 98: 1.05 -4.18 -4.58; In 24: -1.21 2.91 -1.25; O 144: -3.18 0.39 1.26; In 58: 1.54 0.68 -4.40; In 2: 1.23 1.98 2.72; O 168: 0.26 -5.25 -1.96; O 115: 3.59 -0.09 -4.45; In 69: 3.44 -4.03 -4.55; In 1: -3.67 0.19 -0.78; O 177: 1.19 -1.52 -5.83; O 135: 0.86 -4.47 0.63; O 126: 3.08 -1.78 2.30; In 60: 4.09 -0.07 1.26; O 93: 3.01 -5.50 -2.95", "nuclei": [{"nucleus": "²H of atom 179", "is": "an H on metal", "neighbours_(and_how_many_O_each_metal_has)": "In at 1.96 Å (5 O), In at 2.00 Å (5 O); nearest O at 2.66 and 2.67 Å", "C_Q_MHz": {"r²SCAN": 0.03, "LAK": 0.032, "HSE06": 0.031}, "η": {"r²SCAN": 0.87, "LAK": 0.86, "HSE06": 0.87}}, {"nucleus": "²H of atom 180", "is": "a hydroxyl's H", "neighbours_(and_how_many_O_each_metal_has)": "nearest O at 0.977 and 2.32 Å; its O has In at 2.32 Å (6 O), In at 2.32 Å (5 O), In at 2.38 Å (5 O)", "C_Q_MHz": {"r²SCAN": 0.268, "LAK": 0.268, "HSE06": 0.27}, "η": {"r²SCAN": 0.04, "LAK": 0.05, "HSE06": 0.05}}, {"nucleus": "¹⁷O of atom 139", "is": "a hydroxyl's O", "neighbours_(and_how_many_O_each_metal_has)": "In at 2.32 Å (6 O), In at 2.32 Å (5 O), In at 2.38 Å (5 O); H at 0.977 Å", "from_the_defect_Å": 0.98, "in_the_perfect_film": "In at 2.10 Å (5 O), In at 2.11 Å (5 O), In at 2.23 Å (6 O)", "moved_from_there_Å": 0.29, "in_the_perfect_film_in_r²SCAN": {"C_Q_MHz": 5.11, "η": 0.83}, "C_Q_MHz": {"r²SCAN": -5.4, "LAK": -5.77, "HSE06": -5.31}, "η": {"r²SCAN": 0.56, "LAK": 0.5, "HSE06": 0.6}}, {"nucleus": "¹¹⁵In of atom 11", "is": "the nearest metal to an H on metal", "neighbours": "O at 2.14, 2.15, 2.16, 2.18 and 2.34 Å; H at 1.96 Å; nearest metal In at 3.25 Å", "from_the_defect_Å": 1.96, "in_the_perfect_film": "O at 2.09, 2.13, 2.19, 2.20, 2.28 and 2.37 Å; nearest metal In at 3.26 Å", "moved_from_there_Å": 0.1, "in_the_perfect_film_in_r²SCAN": {"C_Q_MHz": -224, "η": 0.5}, "C_Q_MHz": {"r²SCAN": 137, "LAK": 136, "HSE06": 144}, "η": {"r²SCAN": 0.51, "LAK": 0.5, "HSE06": 0.51}}], "other_atoms_within_4_Å": {"columns": "the atom (and its neighbours), its distance from the defect in Å, C_Q in MHz in the perfect film in r²SCAN, the same here in r²SCAN, LAK and HSE06, and η here in r²SCAN", "rows": ["In 55 (5 O and 1 H, was 6 O) 2.00 146 -226 -225 -240 0.73", "O 116 (In3) 2.32 5.12 5.44 4.95 5.73 0.20", "In 31 (5 O, was 6 O) 2.36 92 128 128 137 0.62", "O 76 (In4) 2.46 -1.37 -1.83 -1.79 -1.86 0.88", "O 145 (In4) 2.60 -1.72 2.23 2.05 2.35 0.44", "In 13 (6 O, was 5 O) 2.61 -151 -286 -285 -301 0.30", "O 175 (In4) 2.66 -1.87 -1.71 -1.55 -1.86 0.58", "O 169 (In3) 2.75 4.35 4.90 4.45 5.24 0.64", "In 23 (5 O) 2.77 154 -174 -171 -183 0.54", "O 150 (In4) 2.83 1.10 1.42 1.30 1.48 0.52", "O 141 (In3) 2.86 -5.17 -5.23 -4.81 -5.54 0.65", "O 161 (In4) 3.00 1.55 1.15 1.08 1.18 0.72", "O 85 (In4) 3.10 1.21 -1.20 -1.13 -1.31 0.95", "In 30 (5 O) 3.16 194 -188 -186 -197 0.90", "O 75 (In3) 3.19 5.55 6.01 5.51 6.33 0.23", "O 101 (In4) 3.20 -2.50 -2.46 -2.32 -2.59 0.68", "In 51 (6 O) 3.28 -133 -139 -136 -146 0.68", "O 98 (In4) 3.38 -2.20 -2.40 -2.21 -2.56 0.56", "In 24 (4 O) 3.39 259 282 277 297 0.93", "O 144 (In4) 3.44 1.34 1.26 1.21 1.31 0.68", "In 58 (6 O) 3.48 -191 131 129 138 0.64", "In 2 (5 O) 3.53 275 241 239 254 0.40", "O 168 (In4) 3.55 -1.63 1.90 1.71 2.02 0.83", "O 115 (In4) 3.63 4.29 4.36 4.04 4.61 0.35", "In 69 (6 O) 3.75 -315 -311 -307 -331 0.32", "In 1 (6 O) 3.76 167 164 162 173 0.61", "O 177 (In4) 3.77 5.37 5.19 4.79 5.50 0.62", "O 135 (In5, was In4) 3.79 1.09 -1.90 -1.83 -2.01 0.91", "O 126 (In4) 3.92 -1.59 -1.73 -1.60 -1.85 0.36", "In 60 (6 O) 3.94 -118 -120 -118 -124 0.46", "O 93 (In4) 3.95 2.58 2.63 2.50 2.72 0.48"]}, "run_times": ["r²SCAN ground state, with core levels and field gradients, in VASP, 2 runs (180 to 181 atoms): 506 to 586 s each on 16 vCPUs (Intel Xeon).", "LAK ground state, with core levels and field gradients, in VASP (181 atoms): 1,123 s on 16 vCPUs (AMD EPYC).", "HSE06 ground state, with core levels and field gradients, in VASP (181 atoms): 2,107 s on 16 vCPUs (Intel Xeon)."]}